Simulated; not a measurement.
{"material": "amorphous Ti₀.₉Zr₀.₁O₂ on GaN", "family": "amorphous insulators on GaN and silicon carbide", "design": {"channel": "GaN", "host": "Ti", "guest": "Zr", "share": 0.1, "nitrogen": 0}, "what": "one periodic stack of amorphous Ti₀.₉Zr₀.₁O₂ and GaN(0001), with two interfaces", "formula": "Ga120Ti33Zr4H18N120O83", "method": "Quenched from the melt with the learned potential PET-MAD, and partly relaxed in r²SCAN with the channel's inner planes held. The barriers use this stack's line-up, HSE06 edges for the channel, and dielectric-dependent PBE0 edges for the vibrating glass. The channel is two mirrored halves, whose backs are capped with hydrogen and face each other across a gap.", "check_against_measurements": {"summary": "Barriers for holes were compared with 18 photoemission values from three groups, mostly of simple oxides on GaN. A change of insulator within one group's values was 0.63 eV off, against 1.03 eV for predicting no change, but among the metal oxides alone it was hardly better than predicting no change. Barriers for electrons failed the same check (1.6 eV off, no better than no change), and oxynitrides, the interface's own dipole and the other properties are unchecked.", "properties": {"barrier for holes": {"bar": "missed, with an error in a change of 0.63 eV, where 0.5 was allowed and predicting no change gives 1.03", "least_change_taken_as_resolved": "0.65 eV"}}, "failed": {"barrier for electrons": "an error in a change of 1.63 eV, against a bar of 0.50 and 1.60 for predicting no change"}}, "known_limit": "Against 12 measured cases on GaN and SiC, ten of this method's conduction edges were within about 0.8 eV, as often high as low. MgO's was about 3 eV too low, and that of an oxide of Al and Ti 1.5 eV too high. So a change in the barrier for electrons between insulators was no better than predicting none.", "caveats": ["By our own rule, a cell is partly crystallised if its cations' strongest Bragg peak is over half a perfect crystal's. Glassy ones have 0.15 to 0.4 of it, and some lie between.", "The hybrid's gaps of these glasses can miss those of real films by about 2 eV either way. Silica's is 9.9 eV against a measured 8.9 (Afanas'ev and Stesmans, 2000), and MgO's barriers on GaN are 2.3 eV for holes and 0.1 for electrons, against a measured 1.2 and 2.8 (Supardan and colleagues, 2019)."], "against_photoemission": "This very pair wasn't compared. In the check's TiO₂ on GaN, the insulator's conduction edge over the channel's valence edge is 0.53 eV above one group's measured value, and the barrier for holes is 0.34 eV above one group's measured value. This design may miss by another amount.", "quench_ps": 13.8, "partly_crystallised": false, "strongest_bragg_peak_of_the_cations": 0.233, "barriers_ev": {"electrons": 0.784, "holes": 0.898}, "r2scan_gap_at_one_k_point_ev": 2.406, "largest_force_left_ev_angstrom": 0.101, "structure_from_learned_potential": {"lattice_angstrom": [[9.567, 5.524, 0.0], [-9.567, 5.524, 0.0], [0.0, 0.0, 45.743]], "sites_fractional": [["Ga", 0.9981, 0.4998, 0.6141], ["Ga", 0.1622, 0.8324, 0.6131], ["Ga", 0.9968, 0.0, 0.6156], ["Ga", 0.1669, 0.3388, 0.612], ["Ga", 0.331, 0.6679, 0.6132], ["Ga", 0.3295, 0.1689, 0.6114], ["Ga", 0.4995, 0.5009, 0.6108], ["Ga", 0.6612, 0.8323, 0.6133], ["Ga", 0.4979, 0.0039, 0.614], ["Ga", 0.663, 0.3325, 0.6135], ["Ga", 0.8315, 0.6659, 0.6129], ["Ga", 0.8361, 0.1661, 0.6149], ["N", 0.1633, 0.6667, 0.599], ["N", 0.3295, 0.0003, 0.5993], ["N", 0.1616, 0.1676, 0.5999], ["N", 0.3352, 0.5047, 0.5984], ["N", 0.4968, 0.8372, 0.5995], ["N", 0.4976, 0.3319, 0.598], ["N", 0.6676, 0.6698, 0.5987], ["N", 0.8308, 0.9974, 0.6001], ["N", 0.6683, 0.1671, 0.6008], ["N", 0.8304, 0.4975, 0.5994], ["N", 0.997, 0.8349, 0.5999], ["N", 0.997, 0.3337, 0.5992], ["Ga", 0.166, 0.6664, 0.5567], ["Ga", 0.3329, 0.9995, 0.5566], ["Ga", 0.1654, 0.1664, 0.5568], ["Ga", 0.3337, 0.501, 0.5561], ["Ga", 0.4995, 0.8339, 0.5569], ["Ga", 0.5001, 0.333, 0.5559], ["Ga", 0.6674, 0.6677, 0.5564], ["Ga", 0.8333, 0.9996, 0.5573], ["Ga", 0.6673, 0.1667, 0.5574], ["Ga", 0.8333, 0.4995, 0.5568], ["Ga", 0.9996, 0.8339, 0.557], ["Ga", 0.999, 0.3334, 0.5568], ["N", 0.0, 0.5, 0.5426], ["N", 0.1667, 0.8333, 0.5426], ["N", 0.0, 0.0, 0.5426], ["N", 0.1667, 0.3333, 0.5426], ["N", 0.3333, 0.6667, 0.5426], ["N", 0.3333, 0.1667, 0.5426], ["N", 0.5, 0.5, 0.5426], ["N", 0.6667, 0.8333, 0.5426], ["N", 0.5, 0.0, 0.5426], ["N", 0.6667, 0.3333, 0.5426], ["N", 0.8333, 0.6667, 0.5426], ["N", 0.8333, 0.1667, 0.5426], ["Ga", 0.0, 0.5, 0.4998], ["Ga", 0.1667, 0.8333, 0.4998], ["Ga", 0.0, 0.0, 0.4998], ["Ga", 0.1667, 0.3333, 0.4998], ["Ga", 0.3333, 0.6667, 0.4998], ["Ga", 0.3333, 0.1667, 0.4998], ["Ga", 0.5, 0.5, 0.4998], ["Ga", 0.6667, 0.8333, 0.4998], ["Ga", 0.5, 0.0, 0.4998], ["Ga", 0.6667, 0.3333, 0.4998], ["Ga", 0.8333, 0.6667, 0.4998], ["Ga", 0.8333, 0.1667, 0.4998], ["N", 0.1667, 0.6667, 0.4858], ["N", 0.3333, 1.0, 0.4858], ["N", 0.1667, 0.1667, 0.4858], ["N", 0.3333, 0.5, 0.4858], ["N", 0.5, 0.8333, 0.4858], ["N", 0.5, 0.3333, 0.4858], ["N", 0.6667, 0.6667, 0.4858], ["N", 0.8333, 1.0, 0.4858], ["N", 0.6667, 0.1667, 0.4858], ["N", 0.8333, 0.5, 0.4858], ["N", 0.0, 0.8333, 0.4858], ["N", 1.0, 0.3333, 0.4858], ["Ga", 0.1667, 0.6667, 0.443], ["Ga", 0.3333, 1.0, 0.443], ["Ga", 0.1667, 0.1667, 0.443], ["Ga", 0.3333, 0.5, 0.443], ["Ga", 0.5, 0.8333, 0.443], ["Ga", 0.5, 0.3333, 0.443], ["Ga", 0.6667, 0.6667, 0.443], ["Ga", 0.8333, 1.0, 0.443], ["Ga", 0.6667, 0.1667, 0.443], ["Ga", 0.8333, 0.5, 0.443], ["Ga", 0.0, 0.8333, 0.443], ["Ga", 1.0, 0.3333, 0.443], ["N", 0.0, 0.5, 0.429], ["N", 0.1667, 0.8333, 0.429], ["N", 0.0, 0.0, 0.429], ["N", 0.1667, 0.3333, 0.429], ["N", 0.3333, 0.6667, 0.429], ["N", 0.3333, 0.1667, 0.429], ["N", 0.5, 0.5, 0.429], ["N", 0.6667, 0.8333, 0.429], ["N", 0.5, 0.0, 0.429], ["N", 0.6667, 0.3333, 0.429], ["N", 0.8333, 0.6667, 0.429], ["N", 0.8333, 0.1667, 0.429], ["Ga", 0.0, 0.5, 0.3863], ["Ga", 0.1667, 0.8333, 0.3863], ["Ga", 0.0, 0.0, 0.3863], ["Ga", 0.1667, 0.3333, 0.3863], ["Ga", 0.3333, 0.6667, 0.3863], ["Ga", 0.3333, 0.1667, 0.3863], ["Ga", 0.5, 0.5, 0.3863], ["Ga", 0.6667, 0.8333, 0.3863], ["Ga", 0.5, 0.0, 0.3863], ["Ga", 0.6667, 0.3333, 0.3863], ["Ga", 0.8333, 0.6667, 0.3863], ["Ga", 0.8333, 0.1667, 0.3863], ["N", 0.1667, 0.6667, 0.3723], ["N", 0.3333, 1.0, 0.3723], ["N", 0.1667, 0.1667, 0.3723], ["N", 0.3333, 0.5, 0.3723], ["N", 0.5, 0.8333, 0.3723], ["N", 0.5, 0.3333, 0.3723], ["N", 0.6667, 0.6667, 0.3723], ["N", 0.8333, 1.0, 0.3723], ["N", 0.6667, 0.1667, 0.3723], ["N", 0.8333, 0.5, 0.3723], ["N", 0.0, 0.8333, 0.3723], ["N", 1.0, 0.3333, 0.3723], ["H", 0.3333, 1.0, 0.35], ["H", 0.1667, 0.1667, 0.35], ["H", 0.3333, 0.5, 0.35], ["H", 0.5, 0.8333, 0.35], ["H", 0.6667, 0.6667, 0.35], ["H", 0.6667, 0.1667, 0.35], ["H", 0.8333, 0.5, 0.35], ["H", 0.0, 0.8333, 0.35], ["H", 1.0, 0.3333, 0.35], ["Ga", 0.9958, 0.4918, 0.9994], ["Ga", 0.1595, 0.8258, 0.0001], ["Ga", 0.999, 0.9961, 0.0001], ["Ga", 0.1575, 0.3271, 0.9996], ["Ga", 0.3372, 0.6821, 0.0005], ["Ga", 0.3291, 0.1651, 0.0005], ["Ga", 0.4976, 0.4988, 0.0011], ["Ga", 0.6651, 0.8288, 0.0012], ["Ga", 0.4851, 0.9809, 0.0002], ["Ga", 0.6613, 0.3306, 0.9949], ["Ga", 0.829, 0.6636, 0.0019], ["Ga", 0.8257, 0.1602, 0.0011], ["N", 0.1611, 0.6599, 0.0141], ["N", 0.3259, 0.9962, 0.0133], ["N", 0.1642, 0.1652, 0.0145], ["N", 0.3279, 0.5026, 0.011], ["N", 0.5059, 0.8322, 0.0171], ["N", 0.4979, 0.3309, 0.0135], ["N", 0.6628, 0.6623, 0.0155], ["N", 0.8319, 0.9953, 0.0138], ["N", 0.6531, 0.159, 0.0115], ["N", 0.8283, 0.4936, 0.0124], ["N", 0.9966, 0.8295, 0.0149], ["N", 0.9938, 0.3271, 0.0153], ["Ga", 0.1656, 0.6653, 0.0567], ["Ga", 0.3324, 0.9997, 0.0565], ["Ga", 0.1664, 0.1665, 0.0568], ["Ga", 0.3323, 0.5005, 0.0558], ["Ga", 0.5011, 0.8334, 0.0583], ["Ga", 0.5008, 0.3329, 0.0562], ["Ga", 0.6663, 0.6664, 0.0575], ["Ga", 0.8335, 0.9994, 0.0566], ["Ga", 0.6643, 0.1663, 0.0555], ["Ga", 0.8323, 0.4981, 0.0558], ["Ga", 1.0, 0.8332, 0.057], ["Ga", 0.9996, 0.3329, 0.057], ["N", 0.0, 0.5, 0.0708], ["N", 0.1667, 0.8333, 0.0708], ["N", 0.0, 0.0, 0.0708], ["N", 0.1667, 0.3333, 0.0708], ["N", 0.3333, 0.6667, 0.0708], ["N", 0.3333, 0.1667, 0.0708], ["N", 0.5, 0.5, 0.0708], ["N", 0.6667, 0.8333, 0.0708], ["N", 0.5, 0.0, 0.0708], ["N", 0.6667, 0.3333, 0.0708], ["N", 0.8333, 0.6667, 0.0708], ["N", 0.8333, 0.1667, 0.0708], ["Ga", 0.0, 0.5, 0.1136], ["Ga", 0.1667, 0.8333, 0.1136], ["Ga", 0.0, 0.0, 0.1136], ["Ga", 0.1667, 0.3333, 0.1136], ["Ga", 0.3333, 0.6667, 0.1136], ["Ga", 0.3333, 0.1667, 0.1136], ["Ga", 0.5, 0.5, 0.1136], ["Ga", 0.6667, 0.8333, 0.1136], ["Ga", 0.5, 0.0, 0.1136], ["Ga", 0.6667, 0.3333, 0.1136], ["Ga", 0.8333, 0.6667, 0.1136], ["Ga", 0.8333, 0.1667, 0.1136], ["N", 0.1667, 0.6667, 0.1275], ["N", 0.3333, 1.0, 0.1275], ["N", 0.1667, 0.1667, 0.1275], ["N", 0.3333, 0.5, 0.1275], ["N", 0.5, 0.8333, 0.1275], ["N", 0.5, 0.3333, 0.1275], ["N", 0.6667, 0.6667, 0.1275], ["N", 0.8333, 1.0, 0.1275], ["N", 0.6667, 0.1667, 0.1275], ["N", 0.8333, 0.5, 0.1275], ["N", 0.0, 0.8333, 0.1275], ["N", 1.0, 0.3333, 0.1275], ["Ga", 0.1667, 0.6667, 0.1703], ["Ga", 0.3333, 1.0, 0.1703], ["Ga", 0.1667, 0.1667, 0.1703], ["Ga", 0.3333, 0.5, 0.1703], ["Ga", 0.5, 0.8333, 0.1703], ["Ga", 0.5, 0.3333, 0.1703], ["Ga", 0.6667, 0.6667, 0.1703], ["Ga", 0.8333, 1.0, 0.1703], ["Ga", 0.6667, 0.1667, 0.1703], ["Ga", 0.8333, 0.5, 0.1703], ["Ga", 0.0, 0.8333, 0.1703], ["Ga", 1.0, 0.3333, 0.1703], ["N", 0.0, 0.5, 0.1843], ["N", 0.1667, 0.8333, 0.1843], ["N", 0.0, 0.0, 0.1843], ["N", 0.1667, 0.3333, 0.1843], ["N", 0.3333, 0.6667, 0.1843], ["N", 0.3333, 0.1667, 0.1843], ["N", 0.5, 0.5, 0.1843], ["N", 0.6667, 0.8333, 0.1843], ["N", 0.5, 0.0, 0.1843], ["N", 0.6667, 0.3333, 0.1843], ["N", 0.8333, 0.6667, 0.1843], ["N", 0.8333, 0.1667, 0.1843], ["Ga", 0.0, 0.5, 0.2271], ["Ga", 0.1667, 0.8333, 0.2271], ["Ga", 0.0, 0.0, 0.2271], ["Ga", 0.1667, 0.3333, 0.2271], ["Ga", 0.3333, 0.6667, 0.2271], ["Ga", 0.3333, 0.1667, 0.2271], ["Ga", 0.5, 0.5, 0.2271], ["Ga", 0.6667, 0.8333, 0.2271], ["Ga", 0.5, 0.0, 0.2271], ["Ga", 0.6667, 0.3333, 0.2271], ["Ga", 0.8333, 0.6667, 0.2271], ["Ga", 0.8333, 0.1667, 0.2271], ["N", 0.1667, 0.6667, 0.2411], ["N", 0.3333, 1.0, 0.2411], ["N", 0.1667, 0.1667, 0.2411], ["N", 0.3333, 0.5, 0.2411], ["N", 0.5, 0.8333, 0.2411], ["N", 0.5, 0.3333, 0.2411], ["N", 0.6667, 0.6667, 0.2411], ["N", 0.8333, 1.0, 0.2411], ["N", 0.6667, 0.1667, 0.2411], ["N", 0.8333, 0.5, 0.2411], ["N", 0.0, 0.8333, 0.2411], ["N", 1.0, 0.3333, 0.2411], ["H", 0.3333, 1.0, 0.2634], ["H", 0.1667, 0.1667, 0.2634], ["H", 0.3333, 0.5, 0.2634], ["H", 0.5, 0.8333, 0.2634], ["H", 0.6667, 0.6667, 0.2634], ["H", 0.6667, 0.1667, 0.2634], ["H", 0.8333, 0.5, 0.2634], ["H", 0.0, 0.8333, 0.2634], ["H", 1.0, 0.3333, 0.2634], ["Ti", 0.7243, 0.4403, 0.7342], ["Ti", 0.1682, 0.5244, 0.7899], ["O", 0.0936, 0.3922, 0.9019], ["O", 0.5072, 0.1478, 0.8363], ["O", 0.5302, 0.4997, 0.6498], ["O", 0.1278, 0.9902, 0.9121], ["O", 0.5193, 0.5022, 0.9604], ["O", 0.3174, 0.683, 0.653], ["O", 0.6285, 0.7908, 0.9613], ["O", 0.8178, 0.8142, 0.9139], ["O", 0.1242, 0.7838, 0.9607], ["Ti", 0.7442, 0.387, 0.9134], ["O", 0.8495, 0.5687, 0.9165], ["Ti", 0.3224, 0.0546, 0.83], ["O", 0.1492, 0.8301, 0.6541], ["O", 0.3295, 0.129, 0.8689], ["Ti", 0.5306, 0.5842, 0.8686], ["O", 0.7771, 0.9515, 0.699], ["O", 0.1645, 0.8914, 0.8032], ["O", 0.2992, 0.3269, 0.9184], ["O", 0.9275, 0.8842, 0.7562], ["O", 0.2463, 0.1622, 0.8138], ["Ti", 0.2714, 0.1566, 0.7686], ["O", 0.6819, 0.2675, 0.7464], ["O", 0.6202, 0.6347, 0.6987], ["Ti", 0.5787, 0.1324, 0.7736], ["O", 0.3001, 0.6321, 0.9291], ["Ti", 0.4571, 0.3349, 0.9385], ["O", 0.5474, 0.3638, 0.7033], ["O", 0.7262, 0.3779, 0.8697], ["O", 0.1042, 0.1727, 0.772], ["Zr", 0.0543, 0.8023, 0.7647], ["Ti", 0.739, 0.5774, 0.7895], ["O", 0.827, 0.5178, 0.6999], ["O", 0.2254, 0.8845, 0.853], ["Ti", 0.7317, 0.0163, 0.8207], ["O", 0.0247, 0.8167, 0.7018], ["O", 0.9079, 0.7296, 0.803], ["Ti", 0.5555, 0.7504, 0.7916], ["Zr", 0.9839, 0.7818, 0.9305], ["O", 0.4745, 0.0211, 0.6547], ["O", 0.5501, 0.5762, 0.9077], ["O", 0.3503, 0.6856, 0.7879], ["O", 0.5083, 0.4253, 0.8519], ["O", 0.8169, 0.6893, 0.9621], ["O", 0.804, 0.0411, 0.8629], ["Ti", 0.6671, 0.6823, 0.9407], ["O", 0.377, 0.8328, 0.9712], ["O", 0.6417, 0.3408, 0.9543], ["O", 0.1834, 0.3873, 0.6505], ["O", 0.3306, 0.1865, 0.9597], ["Zr", 0.3196, 0.832, 0.6781], ["O", 0.1087, 0.121, 0.7036], ["Ti", 0.9357, 0.1096, 0.685], ["O", 0.0098, 0.5132, 0.6545], ["Zr", 0.4627, 0.5013, 0.7274], ["Ti", 0.1122, 0.2164, 0.8189], ["O", 0.6957, 0.1398, 0.8028], ["O", 0.8653, 0.1505, 0.654], ["O", 0.568, 0.8545, 0.8248], ["Ti", 0.4599, 0.1747, 0.6742], ["O", 0.718, 0.9186, 0.7816], ["O", 0.9617, 0.6257, 0.8535], ["O", 0.0234, 0.987, 0.9604], ["Ti", 0.9074, 0.0256, 0.7665], ["O", 0.9903, 0.4512, 0.9602], ["O", 0.611, 0.633, 0.8032], ["O", 0.113, 0.2778, 0.9602], ["O", 0.8312, 0.6368, 0.6531], ["O", 0.5365, 0.2982, 0.9057], ["O", 0.6216, 0.8117, 0.6527], ["O", 0.4969, 0.6779, 0.7494], ["O", 0.3215, 0.0214, 0.6962], ["O", 0.3556, 0.5582, 0.8709], ["O", 0.63, 0.322, 0.654], ["O", 0.1977, 0.0007, 0.7497], ["Ti", 0.8374, 0.8982, 0.877], ["O", 0.7328, 0.4421, 0.8113], ["Ti", 0.1175, 0.138, 0.9347], ["O", 0.3279, 0.1723, 0.6526], ["O", 0.6905, 0.7534, 0.8614], ["Ti", 0.9549, 0.2358, 0.8773], ["Ti", 0.5346, 0.2857, 0.8639], ["O", 0.9777, 0.8953, 0.8569], ["Ti", 0.6575, 0.5019, 0.6726], ["O", 0.8646, 0.5845, 0.757], ["Ti", 0.0339, 0.7927, 0.8353], ["Ti", 0.2533, 0.9584, 0.8915], ["Ti", 0.1551, 0.4772, 0.6786], ["Ti", 0.9558, 0.2948, 0.941], ["O", 0.8209, 0.1589, 0.9616], ["O", 0.4542, 0.8144, 0.7071], ["O", 0.9776, 0.1311, 0.9132], ["Ti", 0.8786, 0.4573, 0.8356], ["O", 0.4914, 0.9515, 0.7602], ["O", 0.2009, 0.7409, 0.7517], ["O", 0.006, 0.004, 0.6566], ["O", 0.8343, 0.2841, 0.9096], ["O", 0.1476, 0.654, 0.6962], ["O", 0.1237, 0.4255, 0.7558], ["Ti", 0.3765, 0.7758, 0.7485], ["Ti", 0.9888, 0.6479, 0.6796], ["O", 0.0214, 0.5269, 0.8062], ["O", 0.0271, 0.3128, 0.6981], ["Ti", 0.2747, 0.7822, 0.9351], ["O", 0.1337, 0.7646, 0.9066], ["O", 0.4301, 0.1492, 0.7837], ["Ti", 0.1286, 0.9858, 0.6852], ["O", 0.381, 0.9468, 0.915], ["O", 0.316, 0.307, 0.7433], ["O", 0.6076, 0.4847, 0.7562], ["O", 0.2858, 0.4768, 0.7075], ["O", 0.926, 0.1408, 0.7359], ["Ti", 0.1212, 0.2896, 0.7333], ["O", 0.9245, 0.0831, 0.8094], ["Ti", 0.6156, 0.8014, 0.6907], ["O", 0.1904, 0.4013, 0.8114], ["O", 0.9152, 0.3209, 0.8485], ["O", 0.0885, 0.2167, 0.8579], ["Ti", 0.278, 0.4846, 0.9065]]}, "structure_after_r2scan": {"lattice_angstrom": [[9.567, 5.524, 0.0], [-9.567, 5.524, 0.0], [0.0, 0.0, 45.743]], "sites_fractional": [["Ga", 0.0004, 0.5019, 0.6143], ["Ga", 0.1656, 0.8337, 0.6129], ["Ga", 0.9996, 0.0026, 0.6153], ["Ga", 0.1688, 0.3407, 0.6122], ["Ga", 0.3329, 0.669, 0.6135], ["Ga", 0.3299, 0.1684, 0.611], ["Ga", 0.5013, 0.5021, 0.6117], ["Ga", 0.6641, 0.8347, 0.6134], ["Ga", 0.4996, 0.0027, 0.6123], ["Ga", 0.6643, 0.3343, 0.6145], ["Ga", 0.8338, 0.668, 0.613], ["Ga", 0.8389, 0.1686, 0.6148], ["N", 0.1659, 0.6679, 0.5989], ["N", 0.3319, 0.0013, 0.5987], ["N", 0.1637, 0.1697, 0.5996], ["N", 0.3378, 0.5063, 0.5986], ["N", 0.4988, 0.8365, 0.5992], ["N", 0.4991, 0.3329, 0.5986], ["N", 0.6692, 0.6711, 0.5991], ["N", 0.8334, 0.9998, 0.6001], ["N", 0.6703, 0.1695, 0.6009], ["N", 0.8313, 0.4987, 0.5998], ["N", 0.9998, 0.8368, 0.6], ["N", 0.9995, 0.3363, 0.5992], ["Ga", 0.1664, 0.6665, 0.5567], ["Ga", 0.3329, 0.9996, 0.5563], ["Ga", 0.1655, 0.1668, 0.5567], ["Ga", 0.3341, 0.5013, 0.5564], ["Ga", 0.4996, 0.8334, 0.5566], ["Ga", 0.5005, 0.3334, 0.5563], ["Ga", 0.6675, 0.6678, 0.5566], ["Ga", 0.8337, 0.0, 0.5573], ["Ga", 0.668, 0.1676, 0.5574], ["Ga", 0.8332, 0.4995, 0.5571], ["Ga", 0.9999, 0.8341, 0.5571], ["Ga", 0.9995, 0.3339, 0.5569], ["N", 0.0, 0.5, 0.5426], ["N", 0.1667, 0.8333, 0.5426], ["N", 0.0, 0.0, 0.5426], ["N", 0.1667, 0.3333, 0.5426], ["N", 0.3333, 0.6667, 0.5426], ["N", 0.3333, 0.1667, 0.5426], ["N", 0.5, 0.5, 0.5426], ["N", 0.6667, 0.8333, 0.5426], ["N", 0.5, 0.0, 0.5426], ["N", 0.6667, 0.3333, 0.5426], ["N", 0.8333, 0.6667, 0.5426], ["N", 0.8333, 0.1667, 0.5426], ["Ga", 0.0, 0.5, 0.4998], ["Ga", 0.1667, 0.8333, 0.4998], ["Ga", 0.0, 0.0, 0.4998], ["Ga", 0.1667, 0.3333, 0.4998], ["Ga", 0.3333, 0.6667, 0.4998], ["Ga", 0.3333, 0.1667, 0.4998], ["Ga", 0.5, 0.5, 0.4998], ["Ga", 0.6667, 0.8333, 0.4998], ["Ga", 0.5, 0.0, 0.4998], ["Ga", 0.6667, 0.3333, 0.4998], ["Ga", 0.8333, 0.6667, 0.4998], ["Ga", 0.8333, 0.1667, 0.4998], ["N", 0.1667, 0.6667, 0.4858], ["N", 0.3333, 1.0, 0.4858], ["N", 0.1667, 0.1667, 0.4858], ["N", 0.3333, 0.5, 0.4858], ["N", 0.5, 0.8333, 0.4858], ["N", 0.5, 0.3333, 0.4858], ["N", 0.6667, 0.6667, 0.4858], ["N", 0.8333, 1.0, 0.4858], ["N", 0.6667, 0.1667, 0.4858], ["N", 0.8333, 0.5, 0.4858], ["N", 0.0, 0.8333, 0.4858], ["N", 1.0, 0.3333, 0.4858], ["Ga", 0.1667, 0.6667, 0.443], ["Ga", 0.3333, 1.0, 0.443], ["Ga", 0.1667, 0.1667, 0.443], ["Ga", 0.3333, 0.5, 0.443], ["Ga", 0.5, 0.8333, 0.443], ["Ga", 0.5, 0.3333, 0.443], ["Ga", 0.6667, 0.6667, 0.443], ["Ga", 0.8333, 1.0, 0.443], ["Ga", 0.6667, 0.1667, 0.443], ["Ga", 0.8333, 0.5, 0.443], ["Ga", 0.0, 0.8333, 0.443], ["Ga", 1.0, 0.3333, 0.443], ["N", 0.0, 0.5, 0.429], ["N", 0.1667, 0.8333, 0.429], ["N", 0.0, 0.0, 0.429], ["N", 0.1667, 0.3333, 0.429], ["N", 0.3333, 0.6667, 0.429], ["N", 0.3333, 0.1667, 0.429], ["N", 0.5, 0.5, 0.429], ["N", 0.6667, 0.8333, 0.429], ["N", 0.5, 0.0, 0.429], ["N", 0.6667, 0.3333, 0.429], ["N", 0.8333, 0.6667, 0.429], ["N", 0.8333, 0.1667, 0.429], ["Ga", 0.0, 0.5, 0.3863], ["Ga", 0.1667, 0.8333, 0.3863], ["Ga", 0.0, 0.0, 0.3863], ["Ga", 0.1667, 0.3333, 0.3863], ["Ga", 0.3333, 0.6667, 0.3863], ["Ga", 0.3333, 0.1667, 0.3863], ["Ga", 0.5, 0.5, 0.3863], ["Ga", 0.6667, 0.8333, 0.3863], ["Ga", 0.5, 0.0, 0.3863], ["Ga", 0.6667, 0.3333, 0.3863], ["Ga", 0.8333, 0.6667, 0.3863], ["Ga", 0.8333, 0.1667, 0.3863], ["N", 0.1667, 0.6667, 0.3723], ["N", 0.3333, 1.0, 0.3723], ["N", 0.1667, 0.1667, 0.3723], ["N", 0.3333, 0.5, 0.3723], ["N", 0.5, 0.8333, 0.3723], ["N", 0.5, 0.3333, 0.3723], ["N", 0.6667, 0.6667, 0.3723], ["N", 0.8333, 1.0, 0.3723], ["N", 0.6667, 0.1667, 0.3723], ["N", 0.8333, 0.5, 0.3723], ["N", 0.0, 0.8333, 0.3723], ["N", 1.0, 0.3333, 0.3723], ["H", 0.3333, 1.0, 0.35], ["H", 0.1667, 0.1667, 0.35], ["H", 0.3333, 0.5, 0.35], ["H", 0.5, 0.8333, 0.35], ["H", 0.6667, 0.6667, 0.35], ["H", 0.6667, 0.1667, 0.35], ["H", 0.8333, 0.5, 0.35], ["H", 0.0, 0.8333, 0.35], ["H", 1.0, 0.3333, 0.35], ["Ga", 0.0009, 0.4954, 0.0001], ["Ga", 0.1632, 0.8274, 0.0005], ["Ga", 0.0029, 0.9979, 0.9998], ["Ga", 0.161, 0.3275, 0.9992], ["Ga", 0.3403, 0.6821, 0.0007], ["Ga", 0.3333, 0.166, 0.0005], ["Ga", 0.5019, 0.5, 0.0006], ["Ga", 0.668, 0.8298, 0.0013], ["Ga", 0.4881, 0.9811, 0.0004], ["Ga", 0.665, 0.3311, 0.9953], ["Ga", 0.8326, 0.6649, 0.0019], ["Ga", 0.8301, 0.1624, 0.0004], ["N", 0.1656, 0.6625, 0.0146], ["N", 0.3296, 0.9972, 0.0136], ["N", 0.1679, 0.1664, 0.0143], ["N", 0.3315, 0.5028, 0.0108], ["N", 0.509, 0.8326, 0.0174], ["N", 0.5018, 0.3325, 0.0136], ["N", 0.6661, 0.6634, 0.0154], ["N", 0.8354, 0.9973, 0.0134], ["N", 0.6571, 0.1595, 0.0113], ["N", 0.8317, 0.4947, 0.0125], ["N", 0.9996, 0.8312, 0.0149], ["N", 0.998, 0.3288, 0.015], ["Ga", 0.1661, 0.6658, 0.0569], ["Ga", 0.3327, 0.9999, 0.0566], ["Ga", 0.1667, 0.1667, 0.0567], ["Ga", 0.3327, 0.5004, 0.0557], ["Ga", 0.5014, 0.8335, 0.0584], ["Ga", 0.5011, 0.3332, 0.0562], ["Ga", 0.6665, 0.6665, 0.0574], ["Ga", 0.8338, 0.9997, 0.0564], ["Ga", 0.6649, 0.1662, 0.0554], ["Ga", 0.8326, 0.4984, 0.0559], ["Ga", 0.0001, 0.8335, 0.057], ["Ga", 0.0001, 0.3329, 0.0569], ["N", 0.0, 0.5, 0.0708], ["N", 0.1667, 0.8333, 0.0708], ["N", 0.0, 0.0, 0.0708], ["N", 0.1667, 0.3333, 0.0708], ["N", 0.3333, 0.6667, 0.0708], ["N", 0.3333, 0.1667, 0.0708], ["N", 0.5, 0.5, 0.0708], ["N", 0.6667, 0.8333, 0.0708], ["N", 0.5, 0.0, 0.0708], ["N", 0.6667, 0.3333, 0.0708], ["N", 0.8333, 0.6667, 0.0708], ["N", 0.8333, 0.1667, 0.0708], ["Ga", 0.0, 0.5, 0.1136], ["Ga", 0.1667, 0.8333, 0.1136], ["Ga", 0.0, 0.0, 0.1136], ["Ga", 0.1667, 0.3333, 0.1136], ["Ga", 0.3333, 0.6667, 0.1136], ["Ga", 0.3333, 0.1667, 0.1136], ["Ga", 0.5, 0.5, 0.1136], ["Ga", 0.6667, 0.8333, 0.1136], ["Ga", 0.5, 0.0, 0.1136], ["Ga", 0.6667, 0.3333, 0.1136], ["Ga", 0.8333, 0.6667, 0.1136], ["Ga", 0.8333, 0.1667, 0.1136], ["N", 0.1667, 0.6667, 0.1275], ["N", 0.3333, 1.0, 0.1275], ["N", 0.1667, 0.1667, 0.1275], ["N", 0.3333, 0.5, 0.1275], ["N", 0.5, 0.8333, 0.1275], ["N", 0.5, 0.3333, 0.1275], ["N", 0.6667, 0.6667, 0.1275], ["N", 0.8333, 1.0, 0.1275], ["N", 0.6667, 0.1667, 0.1275], ["N", 0.8333, 0.5, 0.1275], ["N", 0.0, 0.8333, 0.1275], ["N", 1.0, 0.3333, 0.1275], ["Ga", 0.1667, 0.6667, 0.1703], ["Ga", 0.3333, 1.0, 0.1703], ["Ga", 0.1667, 0.1667, 0.1703], ["Ga", 0.3333, 0.5, 0.1703], ["Ga", 0.5, 0.8333, 0.1703], ["Ga", 0.5, 0.3333, 0.1703], ["Ga", 0.6667, 0.6667, 0.1703], ["Ga", 0.8333, 1.0, 0.1703], ["Ga", 0.6667, 0.1667, 0.1703], ["Ga", 0.8333, 0.5, 0.1703], ["Ga", 0.0, 0.8333, 0.1703], ["Ga", 1.0, 0.3333, 0.1703], ["N", 0.0, 0.5, 0.1843], ["N", 0.1667, 0.8333, 0.1843], ["N", 0.0, 0.0, 0.1843], ["N", 0.1667, 0.3333, 0.1843], ["N", 0.3333, 0.6667, 0.1843], ["N", 0.3333, 0.1667, 0.1843], ["N", 0.5, 0.5, 0.1843], ["N", 0.6667, 0.8333, 0.1843], ["N", 0.5, 0.0, 0.1843], ["N", 0.6667, 0.3333, 0.1843], ["N", 0.8333, 0.6667, 0.1843], ["N", 0.8333, 0.1667, 0.1843], ["Ga", 0.0, 0.5, 0.2271], ["Ga", 0.1667, 0.8333, 0.2271], ["Ga", 0.0, 0.0, 0.2271], ["Ga", 0.1667, 0.3333, 0.2271], ["Ga", 0.3333, 0.6667, 0.2271], ["Ga", 0.3333, 0.1667, 0.2271], ["Ga", 0.5, 0.5, 0.2271], ["Ga", 0.6667, 0.8333, 0.2271], ["Ga", 0.5, 0.0, 0.2271], ["Ga", 0.6667, 0.3333, 0.2271], ["Ga", 0.8333, 0.6667, 0.2271], ["Ga", 0.8333, 0.1667, 0.2271], ["N", 0.1667, 0.6667, 0.2411], ["N", 0.3333, 1.0, 0.2411], ["N", 0.1667, 0.1667, 0.2411], ["N", 0.3333, 0.5, 0.2411], ["N", 0.5, 0.8333, 0.2411], ["N", 0.5, 0.3333, 0.2411], ["N", 0.6667, 0.6667, 0.2411], ["N", 0.8333, 1.0, 0.2411], ["N", 0.6667, 0.1667, 0.2411], ["N", 0.8333, 0.5, 0.2411], ["N", 0.0, 0.8333, 0.2411], ["N", 1.0, 0.3333, 0.2411], ["H", 0.3333, 1.0, 0.2634], ["H", 0.1667, 0.1667, 0.2634], ["H", 0.3333, 0.5, 0.2634], ["H", 0.5, 0.8333, 0.2634], ["H", 0.6667, 0.6667, 0.2634], ["H", 0.6667, 0.1667, 0.2634], ["H", 0.8333, 0.5, 0.2634], ["H", 0.0, 0.8333, 0.2634], ["H", 1.0, 0.3333, 0.2634], ["Ti", 0.7426, 0.464, 0.7353], ["Ti", 0.1904, 0.5455, 0.7897], ["O", 0.1133, 0.3908, 0.9041], ["O", 0.5105, 0.1586, 0.8318], ["O", 0.5341, 0.5042, 0.6508], ["O", 0.1445, 0.994, 0.9135], ["O", 0.5295, 0.5037, 0.9601], ["O", 0.325, 0.6861, 0.6535], ["O", 0.6364, 0.7949, 0.9614], ["O", 0.8301, 0.8197, 0.9152], ["O", 0.1319, 0.7885, 0.9611], ["Ti", 0.7554, 0.3913, 0.9121], ["O", 0.8549, 0.5728, 0.9159], ["Ti", 0.3249, 0.0582, 0.8324], ["O", 0.1603, 0.8342, 0.6536], ["O", 0.3492, 0.1334, 0.8707], ["Ti", 0.5484, 0.6039, 0.8679], ["O", 0.7979, 0.9718, 0.6996], ["O", 0.1792, 0.9002, 0.8058], ["O", 0.3143, 0.3286, 0.9186], ["O", 0.9545, 0.9061, 0.7568], ["O", 0.2681, 0.1751, 0.8133], ["Ti", 0.2993, 0.1823, 0.7681], ["O", 0.7185, 0.2964, 0.7472], ["O", 0.6359, 0.659, 0.6983], ["Ti", 0.6095, 0.1675, 0.7748], ["O", 0.3128, 0.6329, 0.9296], ["Ti", 0.4712, 0.3345, 0.9392], ["O", 0.5743, 0.4043, 0.7076], ["O", 0.7379, 0.3739, 0.8687], ["O", 0.1277, 0.1947, 0.7722], ["Zr", 0.0744, 0.8199, 0.7667], ["Ti", 0.7549, 0.5957, 0.7909], ["O", 0.8415, 0.535, 0.7006], ["O", 0.2321, 0.8856, 0.8554], ["Ti", 0.7538, 0.0371, 0.821], ["O", 0.0433, 0.8306, 0.7004], ["O", 0.9227, 0.7502, 0.8046], ["Ti", 0.5751, 0.7698, 0.7932], ["Zr", 0.9921, 0.7843, 0.9309], ["O", 0.479, 0.0167, 0.6531], ["O", 0.5546, 0.5888, 0.9074], ["O", 0.3694, 0.7078, 0.7892], ["O", 0.534, 0.4434, 0.853], ["O", 0.8244, 0.6909, 0.9621], ["O", 0.8256, 0.0643, 0.8626], ["Ti", 0.6763, 0.6883, 0.9404], ["O", 0.382, 0.832, 0.9717], ["O", 0.6487, 0.3396, 0.9545], ["O", 0.1887, 0.3875, 0.6506], ["O", 0.3405, 0.186, 0.9599], ["Zr", 0.3212, 0.8297, 0.6797], ["O", 0.1216, 0.1299, 0.7037], ["Ti", 0.9534, 0.1247, 0.6837], ["O", 0.017, 0.5228, 0.6543], ["Zr", 0.4828, 0.5249, 0.7282], ["Ti", 0.1363, 0.2352, 0.8181], ["O", 0.7271, 0.1686, 0.8044], ["O", 0.8743, 0.1622, 0.6539], ["O", 0.5861, 0.8783, 0.8254], ["Ti", 0.4653, 0.1597, 0.6711], ["O", 0.7402, 0.9345, 0.783], ["O", 0.9688, 0.6318, 0.8545], ["O", 0.0308, 0.9937, 0.9601], ["Ti", 0.9303, 0.0445, 0.7679], ["O", 0.0098, 0.4705, 0.9604], ["O", 0.6283, 0.6522, 0.8066], ["O", 0.123, 0.2826, 0.9594], ["O", 0.8375, 0.6453, 0.6533], ["O", 0.5526, 0.3107, 0.9048], ["O", 0.634, 0.8317, 0.653], ["O", 0.517, 0.7023, 0.751], ["O", 0.3367, 0.0263, 0.6967], ["O", 0.3683, 0.5644, 0.8706], ["O", 0.6302, 0.3244, 0.6555], ["O", 0.2239, 0.0187, 0.7525], ["Ti", 0.8576, 0.9237, 0.88], ["O", 0.7501, 0.4553, 0.811], ["Ti", 0.1265, 0.1406, 0.9338], ["O", 0.3236, 0.1568, 0.6521], ["O", 0.7027, 0.7809, 0.8648], ["Ti", 0.98, 0.2509, 0.8768], ["Ti", 0.5498, 0.2952, 0.8625], ["O", 0.9886, 0.9063, 0.8593], ["Ti", 0.6652, 0.5161, 0.674], ["O", 0.8837, 0.6102, 0.7584], ["Ti", 0.0412, 0.8008, 0.8372], ["Ti", 0.2674, 0.9587, 0.8932], ["Ti", 0.1752, 0.4889, 0.6787], ["Ti", 0.9751, 0.3157, 0.9414], ["O", 0.838, 0.1757, 0.961], ["O", 0.4716, 0.8354, 0.7078], ["O", 0.9854, 0.1163, 0.9096], ["Ti", 0.8988, 0.4702, 0.8344], ["O", 0.5163, 0.9831, 0.7623], ["O", 0.2256, 0.765, 0.7519], ["O", 0.0168, 0.0166, 0.6562], ["O", 0.8564, 0.2987, 0.9094], ["O", 0.1546, 0.6575, 0.6967], ["O", 0.1491, 0.4499, 0.7553], ["Ti", 0.403, 0.8058, 0.7501], ["Ti", 0.9973, 0.6568, 0.6788], ["O", 0.0412, 0.5487, 0.8057], ["O", 0.0461, 0.324, 0.6988], ["Ti", 0.2808, 0.7794, 0.9359], ["O", 0.1435, 0.7652, 0.9075], ["O", 0.4758, 0.2122, 0.7772], ["Ti", 0.1442, 0.0007, 0.684], ["O", 0.3934, 0.9443, 0.9164], ["O", 0.3301, 0.3293, 0.7419], ["O", 0.6291, 0.5152, 0.758], ["O", 0.311, 0.5038, 0.7056], ["O", 0.9426, 0.1603, 0.7386], ["Ti", 0.1356, 0.3039, 0.7343], ["O", 0.9487, 0.101, 0.8102], ["Ti", 0.6333, 0.8246, 0.691], ["O", 0.2116, 0.4211, 0.811], ["O", 0.9479, 0.3456, 0.849], ["O", 0.1151, 0.2336, 0.8572], ["Ti", 0.3026, 0.4911, 0.9068]]}, "definitions": "The barrier for holes is the channel's valence edge less the insulator's, and that for electrons is the insulator's conduction edge less the channel's. By our own rule, the glass's valence edge passes over one filled level for every 20 anions, which in oxides usually puts it 0.2 to 0.7 eV under the highest, and with nitrogen can put it further. Its conduction edge passes over up to as many empty levels that are spread over fewer than ten atoms.", "run_times": ["r²SCAN and HSE06 on the channel's crystal (4 atoms): 11 s on 16 vCPUs (Intel Xeon).", "melt, quench and vibrations of the glass with PET-MAD, 6 runs (102 atoms): 1,871 to 3,181 s each on 4 vCPUs (AMD EPYC).", "r²SCAN relaxation of the glass in the DFT code, 6 runs (102 atoms): 281 to 571 s each on 16 vCPUs (AMD EPYC, Intel Xeon).", "levels of the glass in the DFT code, once with HSE06 and twice with dielectric-dependent PBE0, 6 runs (102 atoms): 290 to 470 s each on 16 vCPUs (AMD EPYC, Intel Xeon).", "melt and quench of the insulator on the channel with PET-MAD, 10 runs (288 atoms): 805 to 1,889 s each on 16 vCPUs (AMD EPYC, Intel Xeon).", "r²SCAN relaxation of the stack in the DFT code, 10 runs (378 atoms): 375 to 656 s each on 16 vCPUs (AMD EPYC, Intel Xeon)."]}